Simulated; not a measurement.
{"guest": "Cl", "face": "Al₃Ta(110)", "about": "Cl on the face and between the atoms under it. That bears on whether it gathers at the face of a growing film of Al3Ta, or is buried in it. The face was cut from the crystal with a = 3.85, c = 8.55 Å, with Al outermost.", "coverage": "1 Cl atom in the cell, or 1.4 on each nm²", "method": "Plane-wave PAW DFT in VASP 6.6.1, with its usual datasets at 450 eV. rev-vdW-DF2 made the structures, from the proposals of the learned potential PET-MAD. RPBE, BEEF-vdW and r²SCAN+rVV10 are single points on those, with all lengths scaled to each one's own lattice. The face is an ideal one, in a small cell with no other defect, and energies are electronic unless they say otherwise. The slab is Al42Ta12, 10.8 Å thick with its lowest 18 atoms held, in a cell of 0.70 nm² by 24.4 Å. Its k-mesh is 3×3 for structures and 4×4 shifted for energies, which are extrapolated from a Gaussian smearing of 0.2 eV, and have a dipole correction. The slab's runs have no spin, and each state was tested for a magnet from one start in rev-vdW-DF2. Against rev-vdW-DF2's, lengths are +0.9% in RPBE, +0.2% in BEEF-vdW, -0.5% in r²SCAN+rVV10. A depth is measured from the surface that a ball of radius 4 Å traces as it rolls over the film's nuclei. An atom is on the face where that is negative, shallow down to 2.15 Å, and deep from there to 5 Å.", "search": "PET-MAD relaxed 136 starts of the atom, on the face and under it, and found 7 minima that leave the other atoms on their sites. DFT relaxed the lowest few of each zone, and also started in up to three shallow holes where PET-MAD has no minimum. A zone's state is the lowest that ended there. Any structure in which whole planes of the film had slid was set aside, even if lower, since these values are for the unfaulted film. PET-MAD then tried 67 bands between near minima, and 48 pushes of the atom. A top is the highest saddle that DFT converged on the lowest route that was found between two states, and was followed down on both sides. A route may begin at any site on the face whose depth is less than −0.8 Å, since moves along the face are taken to be easier. A lower state or route may exist, and a hop this near the face needn't have the bulk's barrier. Last, as a test, each buried state with a film atom over 0.6 Å off its clean site was shaken at random, by about 0.08 Å an atom, and relaxed again. One such shake can miss an unstable state.", "known_errors": ["Our check against measurements, mostly quoted ones, had only lone atoms in pure metals, with no halogen and only two on a lattice site. It added the interstitials' zero-point energies. For the deepest H's energy against the enthalpy of solution in the bulk, in 14 cases (H), rev-vdW-DF2 was off by a mean 0.11 eV (24% of their mean size), and by 21% in the changes between them, which met our mark. The first figure is 42% in RPBE, 52% in BEEF-vdW and 23% in r²SCAN+rVV10. For the face's state against the deepest, beside the enthalpy of segregation, in 15 cases (C, S, Si and H), rev-vdW-DF2 was off by a mean 0.29 eV (23% of their mean size), and by 56% in the changes between them, which missed our mark. The first figure is 25% in RPBE, 25% in BEEF-vdW and 30% in r²SCAN+rVV10. Those on a lattice site were off by 0.70 eV (50%) and 0.75 eV (79%), against measurements that we had marked beforehand as weak.", "For the barriers against measured ones, most of which are of diffusion in the bulk and were set beside the inner hop's, in 15 cases (C, H, N and O), rev-vdW-DF2 was off by a mean 0.24 eV (18% of their mean size), and by 34% in the changes between them, which missed our mark. The first figure is 17% in RPBE, 19% in BEEF-vdW and 19% in r²SCAN+rVV10.", "In random samples, the differences between a case's states and tops moved by a mean 0.01 eV (1% of their mean size) and at most 0.10 eV, in 174 cases, with two more k-points each way in rev-vdW-DF2. Lone atoms' formation energies then moved by a mean 0.01 eV (1% of their mean size) and at most 0.14 eV, in 171 cases. The Bader charges' grid wasn't tested.", "Our DFT code, a second code with its own datasets, differed on the energies between states and tops by a mean 0.02 eV (1% of their mean size) and at most 0.14 eV, in 122 cases, and in r²SCAN+rVV10 by a mean 0.02 eV (1% of their mean size) and at most 0.15 eV, in 122 cases. It didn't repeat the formation energies.", "On lattice sites, a larger slab moved those differences in rev-vdW-DF2 by a mean 0.11 eV (13% of their mean size) and at most 0.53 eV, in 18 cases, and the formation energies by a mean 0.09 eV (5% of their mean size) and at most 0.59 eV, in 20 cases.", "Between the atoms, a larger slab moved those differences in rev-vdW-DF2 by a mean 0.08 eV (4% of their mean size) and at most 0.37 eV, in 9 cases, and the formation energies by a mean 0.05 eV (4% of their mean size) and at most 0.20 eV, in 9 cases.", "With three times the starts, on the same potential, 1 of 119 states and 1 of 15 tops were new or over 0.05 eV lower."], "states": {"on the face": {"formation_energy_eV": {"from": "HCl less ½ H2, in the gas", "rev-vdW-DF2": -1.6, "RPBE": -1.26, "BEEF-vdW": -1.53, "r²SCAN+rVV10": -1.62, "range": "0.36 eV, 24% of their mean size", "signs": "agree"}, "in_rev-vdW-DF2": {"depth_Å": -2.2, "height_over_the_clean_face's_outermost_atoms_Å": 2.03, "nearest_neighbours_Å": {"Al": [2.4, 2.41]}, "bader_charge_e": -0.86, "largest_move_of_a_film_atom_Å": 0.09, "strain_energy_of_the_film_without_its_guests_on_the_structures_mesh_eV": 0.06, "wavenumbers_cm-1": "78 91 226", "it_and_its_neighbours_Å": "Cl 0.00 0.00 2.03; Al 0.30 -1.37 0.08; Al 0.30 1.38 0.08"}}, "shallow": "No minimum was found that leaves the other atoms on their sites. DFT's starts there ended 4 with one of the film's atoms moved by over 1.5 Å. The lowest structure at that depth, with one of the film's atoms moved by over 1.5 Å, lies +4.62 eV from the state on the face, in rev-vdW-DF2 on the structures' mesh.", "deep": {"formation_energy_eV": {"from": "HCl less ½ H2, in the gas", "rev-vdW-DF2": 5.12, "RPBE": 5.78, "BEEF-vdW": 5.63, "r²SCAN+rVV10": 5.85, "range": "0.73 eV, 13% of their mean size", "signs": "agree"}, "energy_over_that_on_the_face_eV": {"rev-vdW-DF2": 6.71, "RPBE": 7.05, "BEEF-vdW": 7.16, "r²SCAN+rVV10": 7.47, "range": "0.76 eV, 11% of their mean size", "signs": "agree"}, "in_rev-vdW-DF2": {"depth_Å": 2.97, "height_over_the_clean_face's_outermost_atoms_Å": -3.22, "nearest_neighbours_Å": {"Al": [2.2, 2.2, 2.57, 2.63, 2.64], "Ta": [2.31]}, "bader_charge_e": -1.36, "largest_move_of_a_film_atom_Å": 0.79, "strain_energy_of_the_film_without_its_guests_on_the_structures_mesh_eV": 3.3, "wavenumbers_cm-1": "217 293 384", "it_and_its_neighbours_Å": "Cl 0.00 0.00 -3.22; Al -0.52 -1.82 -2.10; Al -0.53 1.83 -2.10; Ta 2.16 0.00 -4.05; Al -2.49 0.00 -3.88; Al -0.22 -1.43 -5.42; Al -0.22 1.43 -5.42"}}}, "barriers": {"rates": "By transition-state theory for one atom, at kT/h over the highest in free energy of the top and the two states, with no tunnelling or count of equivalent paths. Only that atom vibrates, harmonically and as in rev-vdW-DF2, with modes under 50 cm⁻¹ raised to that. At a top it has the two modes across its own motion.", "°C": [200, 300, 400], "from the face to the deep state": {"route": "PET-MAD's route has 6 saddles, of which DFT tried the highest 1. DFT tried the tops of 3 routes.", "inward": {"barrier_eV": {"rev-vdW-DF2": 6.81, "RPBE": 7.16, "BEEF-vdW": 7.28, "r²SCAN+rVV10": 7.62, "range": "0.81 eV, 11% of their mean size"}, "rev-vdW-DF2_zero_point_change_to_the_top_eV": 0.01, "rev-vdW-DF2_prefactor_at_300_°C_per_s": "9.5e+11", "log10_rate_constant_per_s": {"rev-vdW-DF2": [-60.6, -48.0, -39.1], "RPBE": [-64.3, -51.0, -41.7], "BEEF-vdW": [-65.7, -52.1, -42.6], "r²SCAN+rVV10": [-69.3, -55.1, -45.1], "range": [8.7, 7.1, 6.0]}}, "outward": {"no_single_barrier_or_rate": "On PET-MAD the route passes a minimum 1.7 eV under this state, at a depth of 2.1 Å, from which it has to climb 1.0 eV. If it is that deep, it would hold the atom, and the top's height wouldn't give the time that this way takes.", "top_over_this_state_eV": {"rev-vdW-DF2": 0.1, "RPBE": 0.11, "BEEF-vdW": 0.12, "r²SCAN+rVV10": 0.15, "range": "0.05 eV, 42% of their mean size"}}, "top_in_rev-vdW-DF2": {"depth_Å": 2.89, "height_over_the_clean_face's_outermost_atoms_Å": -3.08, "nearest_neighbours_Å": {"Al": [2.26, 2.27, 2.58, 2.58], "Ta": [2.34]}, "bader_charge_e": -1.29, "largest_move_of_a_film_atom_Å": 1.29, "strain_energy_of_the_film_without_its_guests_on_the_structures_mesh_eV": 3.71, "wavenumbers_cm-1": "174 325", "it_and_its_neighbours_Å": "Cl 0.00 0.00 -3.08; Al -0.35 -2.10 -2.32; Al -0.89 1.69 -1.84; Ta 2.11 -0.38 -4.03; Al -2.43 -0.37 -3.86; Al -0.20 1.03 -5.44"}, "minima_on_its_two_sides_in_rev-vdW-DF2": {"outer": {"is": "with one of the film's atoms moved by over 1.5 Å", "depth_Å": 2.23, "eV_against_the_top_on_the_structures_mesh": -1.73}, "inner": {"is": "deep", "depth_Å": 2.97, "eV_against_the_top_on_the_structures_mesh": -0.09}}}}, "doubts": ["Some of these results are doubtful; see the notes after them."], "notes_on_the_results": {"doubts": ["The deep state isn't the lowest that was found. A structure with one of the film's atoms moved by over 1.5 Å lies 1.64 eV lower, in rev-vdW-DF2 on the structures' mesh, and such structures weren't sought for themselves.", "The top before the deep state is mainly a motion of other atoms than the one that goes in, so its prefactors are rough."]}, "run_times": ["a search with the learned potential PET-MAD, 5 runs (54 to 55 atoms): 23 to 5,237 s each on 16 vCPUs (AMD EPYC).", "rev-vdW-DF2 single point on a slab in our DFT code, 4 runs (54 to 55 atoms): 20 to 33 s each on 16 vCPUs (AMD EPYC, Intel Xeon).", "r²SCAN+rVV10 single point on a slab in our DFT code, 4 runs (54 to 55 atoms): 60 to 498 s each on 16 vCPUs (AMD EPYC, Intel Xeon)."]}